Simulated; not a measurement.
{"formula": "CeSnOSe2", "space_group": "P4/nmm", "property": "magnetic ground state among collinear orders", "method": {"name": "r²SCAN+rVV10", "program": "dft", "known_error": "On compounds of Ce, Yb and the actinides in our tests, it told rightly whether a magnet has a net moment or is an antiferromagnet in 29 of 41, and gave moments to 30 of 43 that have no magnetic order. Its competing phases and elements may have used any of our builds. Put on one zero, their energies agreed within 0.13 meV per atom in nine of ten, but about one magnetic run in fifty ended in another state."}, "notes": ["The moments are spins alone, and a site's is that within a sphere whose radius is about 0.4 of its atom's shortest bond.", "The values with spin–orbit coupling rest on a further run, with no atom moved and the spins started along c. All the others leave it out.", "The polarisation is averaged over about 0.1 eV.", "r²SCAN leaves the 4f electron of trivalent Ce at the Fermi level, which can make an insulator a metal. A partly filled 4f shell has several states in r²SCAN, and a calculation can end in one that is up to 0.1 eV per atom above the lowest.", "r²SCAN+rVV10 can give a metal moments that are too large, or that the real one lacks, and can choose the wrong order.", "The moment on Ce is the spin alone, without the orbital moment, which opposes the spin and is usually larger."], "caution": "Some of these results are doubtful; see the notes after them.", "values": {"magnetic_order": "ferromagnetic", "kind_of_order_is_decided_in_this_method": false, "net_moment_μB_per_formula_unit": 0.58, "magnetisation_T": 0.06, "site_moments_μB": {"Ce": 0.61, "O": -0.03}, "spin_polarisation_at_fermi_level_percent": 79, "with_spin_orbit": {"sizes_of_spin_moments_μB": {"Ce": 0.58}, "net_spin_moment_μB_per_formula_unit": 0.58}, "without_it_on_the_same_k_points": {"sizes_of_spin_moments_μB": {"Ce": 0.59}, "net_spin_moment_μB_per_formula_unit": 0.6}, "list_of_orders_from_another_structure_or_filling": [{"order": "spins opposed in 1/4 of the Ce–Ce pairs at 3.75 Å, half at 3.99 Å and 1/4 at 11.90 Å", "energy_meV_per_magnetic_atom": -75}, {"order": "spins opposed in half of the Ce–Ce pairs at 3.75 Å, half at 3.99 Å and half at 11.90 Å", "energy_meV_per_magnetic_atom": -69}, {"order": "spins opposed in half of the Ce–Ce pairs at 3.75 Å, all at 3.99 Å and half at 11.90 Å", "energy_meV_per_magnetic_atom": -31}, {"order": "spins opposed in all of the Ce–Ce pairs at 3.75 Å, none at 3.99 Å and none at 11.90 Å", "energy_meV_per_magnetic_atom": -15.9}, {"order": "parallel spins", "energy_meV_per_magnetic_atom": 0}]}, "structure": {"origin_choice": 2, "cell": {"a": 3.985, "c": 14.148}, "sites": [["Ce", "2c", 0.25, 0.25, 0.0875], ["Sn", "2c", 0.25, 0.25, 0.6231], ["O", "2a", 0.75, 0.25, 0], ["Se", "2c", 0.25, 0.25, 0.3939], ["Se", "2c", 0.25, 0.25, 0.8123]], "relaxed_in": "r²SCAN+rVV10", "starting_structure": "a calculated one from the Alexandria database"}, "ground_state": {"method": "r²SCAN+rVV10", "program": "dft", "energy_above_hull_meV_per_atom": 0}, "notes_on_the_results": {"notes": ["By their coarse meshes of k-points, the list's energies can be several meV off.", "The magnetic order is undecided, since the lowest states are too close to rank with confidence. One of them has opposed spins and no net moment, and the values are for another.", "This is the lowest state found from 12 collinear starts. The list's distances and energies, per Ce, are from rougher runs with fewer k-points, on the structure to which parallel spins first relaxed. With the two compared states relaxed and with the full k-points, the best other state lies 0.3 meV per Ce higher. The list leaves out further states, from −12.1 up.", "Parallel spins gain 74 meV per Ce on leaving the crystal's symmetry, under which the electrons share a degenerate level's orbitals equally. That comes from filling some of those orbitals rather than others, together with the distortion, and mostly from the filling if the atoms hardly move.", "Spin–orbit coupling, which the search of orders leaves out, splits an f shell's levels by itself, so the real crystal may gain nothing by distorting.", "The list is from before parallel spins gained 74 meV per Ce, so its differences hold much of that gain, and aren't couplings of the spins."]}}